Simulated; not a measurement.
{"formula": "ZrO2", "crystal": "monoclinic ZrO2", "space_group": "P2_1/c", "property": "how much a point defect lowers the lattice thermal conductivity", "of": {"defect": "Ga on Zr's site", "site": "4e (0.2237, 0.0419, 0.2903)", "charge": -1, "unpaired_electrons": 0, "guest's_distance_from_that_site_in_r²SCAN_Å": 0.19, "masses_amu": {"Ga": 69.7, "Zr": 91.2}, "1e20_per_cm3_as_percent_of_the_atoms": 0.12}, "series": ["Defects on Zr's site in monoclinic ZrO2, at a charge of −1, as scatterers of heat", "Ga on Zr's site in monoclinic ZrO2, at each charge, as a scatterer of heat", "Ga on Zr's site in different crystals, at a charge of −1, as a scatterer of heat"], "method": {"programs": "VASP 6.6.1 for the forces, phono3py 4.13 for three-phonon scattering and the Boltzmann equation, FourPhonon 1.3 for four-phonon scattering, and our own scripts for the sum over the three lowest branches, isotope scattering (by Tamura's formula), relaxations, force constants and T-matrix", "steps": ["The defect's spin and starting structure were taken from a separate search of ours in VASP, among several structures.", "It was relaxed in r²SCAN in supercells of 72 and 144 sites, and from r²SCAN's structure in HSE06 and in PBEsol in 72, each at that method's own lattice constants, in a uniform background charge. Its distances and stretching constants are given for the large supercell in r²SCAN, and for the small one in the other two.", "In each of those, force constants were calculated for the guest and its first neighbours, and for any far-moved or spin-bearing atoms and their neighbours, by moves of ±0.02 Å, with symmetry used for equivalent atoms. In r²SCAN's small supercell that was done for the nearest 14 atoms, out to about the second neighbours, and every method takes the outer ones' part from there. HSE06 and PBEsol take the change from the small supercell to the large one from r²SCAN. Further out, to about 9 Å, the change in the force constants comes from the defect's strain and the pure crystal's third-order constants.", "Each phonon's rate of scattering is the T-matrix's, which holds to all orders for one defect in an endless crystal (after Mingo and others, 2010). It's averaged over the defect's orientations, multiplied by the concentration, and added to the phonon's other rates. A rate that is given for a frequency is a weighted mean over the phonons within about 12% of it, each scaled to it as the fourth power (or within about 20% and as the square, for the pure crystal's). So near a sharp resonance it can be far from the rate at that very frequency. Mass and bonds interfere, so their separate parts don't add up to the whole. A resonance here is a frequency at which one scattering channel's phase shift rises through an odd multiple of π/2, where that channel scatters as strongly as it can. It may be sharp or very broad, and is counted only if the shift goes on by at least 0.1π before it falls back. The shifts are found with the crystal's spectrum smoothed over about 0.2% of its highest frequency, so a resonance that needs a sharper feature of that spectrum, such as a flat band's edge, isn't counted. In 200 tests on coarser grids of frequencies and wavevectors, 96% gave the same result within 3%. In the others the lowest resonance moved by up to 60%, or was found on only one grid.", "The pure crystal was relaxed in each method, at 0 K and with no thermal expansion. HSE06's was relaxed in r²SCAN with the hybrid's change in the forces and stress added, as found in a supercell of 72 atoms.", "Its harmonic force constants come from moving each atom by ±0.02 Å, in r²SCAN in a supercell of 144 atoms. HSE06's and PBEsol's are those, plus the method's own difference from r²SCAN in 72 atoms. Each supercell has one k-point, away from Γ, and a cutoff of 420 eV. The dipoles' long-range part has VASP's Born charges in PBEsol, and the electronic permittivity in r²SCAN from our DFT code. It's multiplied by 1.04 in HSE06 and 0.92 in PBEsol, as fitted to their distant force constants.", "Its third- and fourth-order constants were fitted to the forces in small, randomly shaken supercells, in r²SCAN and in PBEsol. HSE06 has no fit of its own. It takes r²SCAN's, with the third order multiplied by 1.03, the ratio of the two methods' cubic forces in one shaken supercell.", "The conductivity is the lattice's alone, with three-phonon, four-phonon and natural isotope scattering, and is a mean over directions unless one is named. Relaxation times were summed over a mesh of 2,197 wavevectors, except in the three lowest branches, which our own script summed over 6,000 distinct ones that crowd towards Γ. There the three- and four-phonon rates are interpolated, with the three-phonon ones near Γ calculated on meshes two and four times as fine. For longer waves than were calculated, both are taken to fall as the square of the frequency. What the full solution of the Boltzmann equation adds to the relaxation times' result was taken from a mesh of 125 wavevectors, and the tunnelling between branches was added."], "known_error": "This method missed our pass mark against measurements at 300 K. For 11 impurities that give few free carriers, r²SCAN's added thermal resistivity is typically off by a factor of 1.6, either way, where the mark was 1.5. The worst three are off by 2.5 to 3, and the conductivity itself typically by 22%. Of 21 pairs of their samples that differ clearly, 15 are in the right order. A twelfth impurity gave no result. No oxide is in that check. It's much worse for dopants that give free carriers. For five in Si, 3C-SiC and GaN, the measured added resistivity is typically four times r²SCAN's, and can be far more, probably because the carriers' own scattering is left out. So these values aren't those of a crystal with that many free carriers. The change in the force constants is cut off beyond the nearest atoms, in every method alike. Against r²SCAN's own forces for a frozen sound wave, on ten dopants, that put the bonds' part of the scattering off by about 10% in the middle of the acoustic band, and by a typical factor of 1.5 (2.7 at worst) at the lowest frequencies tested, either way. Against published calculations of 12 defects, r²SCAN's added resistivity is within 40% for nine. For three shallow dopants it's about two to four times smaller than theirs, which we haven't explained."}, "results": {"r²SCAN": {"mean_conductivity_at_300_K_without_free_carriers_W_per_m_K": {"pure": 10.9, "1e17 per cm³": 10.9, "1e18 per cm³": 10.8, "1e19 per cm³": 10.7, "1e20 per cm³": 9.48, "1e21 per cm³": 5.92}, "defects_per_cm3_that_lower_it_by": {"a tenth": 7.3e+19, "half": "over 1e21"}, "with_1e20_defects_per_cm3": {"fall_at_300_K_percent": 13, "added_thermal_resistivity_at_300_K_m_K_per_kW": 13, "conductivity_at_300_K_with_part_of_the_scattering_W_per_m_K": {"the change of mass alone": 10.8, "the change of the bonds alone": 9.27}, "other_conductivities_W_per_m_K": {"along a, at 300 K": {"pure": 10.6, "with_defects": 9.28}, "along b, at 300 K": {"pure": 12.6, "with_defects": 10.9}, "across a and b, at 300 K": {"pure": 9.39, "with_defects": 8.3}, "at 200 K": {"pure": 17.6, "with_defects": 14.0}, "at 400 K": {"pure": 8.03, "with_defects": 7.31}, "at 600 K": {"pure": 5.47, "with_defects": 5.18}, "with boundaries that limit free paths to 20 nm, at 300 K": {"pure": 5.2, "with_defects": 4.69}, "with boundaries that limit free paths to 100 nm, at 300 K": {"pure": 7.6, "with_defects": 6.61}, "with boundaries that limit free paths to 1000 nm, at 300 K": {"pure": 9.68, "with_defects": 8.36}}, "below_which_half_of_the_heat_is_carried_by_relaxation_times_at_300_K": {"free_path_nm": {"pure": 27}}, "mean_scattering_rates_of_phonons_at_300_K_per_ns": {"1.5 THz": {"by_their_mass_alone": 0.028, "by_their_bonds_alone": 2.0, "in_the_pure_crystal": 55}, "2 THz": {"by_the_defects": 6.9, "by_their_mass_alone": 0.091, "by_their_bonds_alone": 8.4, "in_the_pure_crystal": 85}, "3 THz": {"by_the_defects": 74, "by_their_mass_alone": 0.63, "by_their_bonds_alone": 91, "in_the_pure_crystal": 170}, "4 THz": {"by_the_defects": 84, "by_their_mass_alone": 2.3, "by_their_bonds_alone": 97, "in_the_pure_crystal": 270}, "6 THz": {"by_the_defects": 74, "by_their_mass_alone": 7.7, "by_their_bonds_alone": 84, "in_the_pure_crystal": 480}, "8 THz": {"by_the_defects": 110, "by_their_mass_alone": 8.5, "by_their_bonds_alone": 120, "in_the_pure_crystal": 680}}}, "lowest_resonance": {"frequency_THz": 6.6}, "the_guest's_neighbours": [{"to": "1 O", "distance_Å": 1.93, "stretching_constant_eV_per_Å2": 6.0}, {"to": "1 O", "distance_Å": 1.99, "stretching_constant_eV_per_Å2": 2.8}, {"to": "1 O", "stretching_constant_eV_per_Å2": 1.6}, {"to": "1 O", "distance_Å": 2.07, "stretching_constant_eV_per_Å2": 0.2}, {"to": "1 O", "distance_Å": 2.11, "stretching_constant_eV_per_Å2": -0.3}, {"to": "1 O", "distance_Å": 2.21}, {"to": "1 O", "distance_Å": 2.72}], "Zr's_neighbours_in_the_pure_crystal": [{"to": "1 O", "stretching_constant_eV_per_Å2": 6.4}, {"to": "1 O", "distance_Å": 2.07, "stretching_constant_eV_per_Å2": 5.7}, {"to": "1 O", "distance_Å": 2.15, "stretching_constant_eV_per_Å2": 3.5}, {"to": "2 O", "distance_Å": 2.17, "stretching_constant_eV_per_Å2": 3.2}, {"to": "1 O", "distance_Å": 2.26, "stretching_constant_eV_per_Å2": 1.2}, {"to": "1 O", "distance_Å": 2.26, "stretching_constant_eV_per_Å2": -0.1}], "principal_stiffnesses_against_moving_that_atom_alone_eV_per_Å2": {"Ga": [9.8, 11.7, 15.3], "Zr in the pure crystal": [21.6, 22.9, 23.0]}}, "HSE06": {"mean_conductivity_at_300_K_without_free_carriers_W_per_m_K": {"pure": 10.7, "1e17 per cm³": 10.7, "1e18 per cm³": 10.7, "1e19 per cm³": 10.5, "1e20 per cm³": 9.21, "1e21 per cm³": 5.64}, "defects_per_cm3_that_lower_it_by": {"a tenth": 6.5e+19, "half": "over 1e21"}, "with_1e20_defects_per_cm3": {"fall_at_300_K_percent": 14, "added_thermal_resistivity_at_300_K_m_K_per_kW": 15, "conductivity_at_300_K_with_part_of_the_scattering_W_per_m_K": {"the change of mass alone": 10.7, "the change of the bonds alone": 9.01}, "other_conductivities_W_per_m_K": {"along a, at 300 K": {"pure": 10.7, "with_defects": 9.24}, "along b, at 300 K": {"pure": 12.0, "with_defects": 10.2}, "across a and b, at 300 K": {"pure": 9.44, "with_defects": 8.23}, "at 200 K": {"pure": 17.5, "with_defects": 13.6}, "at 400 K": {"pure": 7.95, "with_defects": 7.15}, "at 600 K": {"pure": 5.42, "with_defects": 5.09}, "with boundaries that limit free paths to 20 nm, at 300 K": {"pure": 5.15, "with_defects": 4.62}, "with boundaries that limit free paths to 100 nm, at 300 K": {"pure": 7.5, "with_defects": 6.43}, "with boundaries that limit free paths to 1000 nm, at 300 K": {"pure": 9.53, "with_defects": 8.1}}, "below_which_half_of_the_heat_is_carried_by_relaxation_times_at_300_K": {"free_path_nm": {"pure": 27}}, "mean_scattering_rates_of_phonons_at_300_K_per_ns": {"1.5 THz": {"by_the_defects": 2.3, "by_their_mass_alone": 0.027, "by_their_bonds_alone": 2.5, "in_the_pure_crystal": 54}, "2 THz": {"by_the_defects": 9.5, "by_their_mass_alone": 0.087, "by_their_bonds_alone": 12, "in_the_pure_crystal": 86}, "3 THz": {"by_the_defects": 91, "by_their_mass_alone": 0.6, "by_their_bonds_alone": 90, "in_the_pure_crystal": 170}, "4 THz": {"by_the_defects": 85, "by_their_mass_alone": 2.2, "by_their_bonds_alone": 98, "in_the_pure_crystal": 280}, "6 THz": {"by_the_defects": 77, "by_their_mass_alone": 7.9, "by_their_bonds_alone": 85, "in_the_pure_crystal": 490}, "8 THz": {"by_the_defects": 110, "by_their_mass_alone": 8.1, "by_their_bonds_alone": 120, "in_the_pure_crystal": 690}}}, "lowest_resonance": {"frequency_THz": 3.0}, "the_guest's_neighbours": [{"to": "1 O", "distance_Å": 1.93, "stretching_constant_eV_per_Å2": 5.2}, {"to": "1 O", "distance_Å": 1.97, "stretching_constant_eV_per_Å2": 2.8}, {"to": "1 O"}, {"to": "1 O", "stretching_constant_eV_per_Å2": 0.5}, {"to": "1 O", "distance_Å": 2.11, "stretching_constant_eV_per_Å2": -0.4}, {"to": "1 O"}, {"to": "1 O", "distance_Å": 2.73}], "Zr's_neighbours_in_the_pure_crystal": [{"to": "1 O", "stretching_constant_eV_per_Å2": 6.2}, {"to": "1 O", "stretching_constant_eV_per_Å2": 5.4}, {"to": "3 O", "distance_Å": 2.15, "stretching_constant_eV_per_Å2": 3.3}, {"to": "1 O", "distance_Å": 2.25, "stretching_constant_eV_per_Å2": 1.0}, {"to": "1 O", "distance_Å": 2.26, "stretching_constant_eV_per_Å2": -0.5}], "principal_stiffnesses_against_moving_that_atom_alone_eV_per_Å2": {"Ga": [9.8, 11.7, 15.0], "Zr in the pure crystal": [22.1, 23.4, 23.7]}}, "PBEsol": {"mean_conductivity_at_300_K_without_free_carriers_W_per_m_K": {"pure": 10.8, "1e17 per cm³": 10.8, "1e18 per cm³": 10.8, "1e19 per cm³": 10.7, "1e20 per cm³": 9.4, "1e21 per cm³": 5.82}, "defects_per_cm3_that_lower_it_by": {"a tenth": 6.9e+19, "half": "over 1e21"}, "with_1e20_defects_per_cm3": {"fall_at_300_K_percent": 13, "added_thermal_resistivity_at_300_K_m_K_per_kW": 14, "conductivity_at_300_K_with_part_of_the_scattering_W_per_m_K": {"the change of mass alone": 10.8, "the change of the bonds alone": 9.18}, "other_conductivities_W_per_m_K": {"along a, at 300 K": {"pure": 10.4, "with_defects": 9.09}, "along b, at 300 K": {"pure": 12.8, "with_defects": 10.9}, "across a and b, at 300 K": {"pure": 9.34, "with_defects": 8.21}, "at 200 K": {"pure": 17.9, "with_defects": 14.1}, "at 400 K": {"pure": 7.98, "with_defects": 7.23}, "at 600 K": {"pure": 5.42, "with_defects": 5.11}, "with boundaries that limit free paths to 20 nm, at 300 K": {"pure": 5.16, "with_defects": 4.63}, "with boundaries that limit free paths to 100 nm, at 300 K": {"pure": 7.55, "with_defects": 6.52}, "with boundaries that limit free paths to 1000 nm, at 300 K": {"pure": 9.64, "with_defects": 8.26}}, "below_which_half_of_the_heat_is_carried_by_relaxation_times_at_300_K": {"frequency_THz": {"pure": 2.8}, "free_path_nm": {"pure": 28}}, "mean_scattering_rates_of_phonons_at_300_K_per_ns": {"1.5 THz": {"by_the_defects": 2.3, "by_their_mass_alone": 0.029, "by_their_bonds_alone": 2.4, "in_the_pure_crystal": 55}, "2 THz": {"by_the_defects": 8.5, "by_their_mass_alone": 0.095, "by_their_bonds_alone": 11, "in_the_pure_crystal": 86}, "3 THz": {"by_the_defects": 79, "by_their_mass_alone": 0.68, "by_their_bonds_alone": 93, "in_the_pure_crystal": 170}, "4 THz": {"by_the_defects": 87, "by_their_mass_alone": 2.3, "by_their_bonds_alone": 98, "in_the_pure_crystal": 270}, "6 THz": {"by_the_defects": 79, "by_their_mass_alone": 7.2, "by_their_bonds_alone": 87, "in_the_pure_crystal": 480}, "8 THz": {"by_the_defects": 110, "by_their_mass_alone": 8.4, "by_their_bonds_alone": 110, "in_the_pure_crystal": 710}}}, "lowest_resonance": {"frequency_THz": 3.7}, "the_guest's_neighbours": [{"to": "1 O", "distance_Å": 1.93, "stretching_constant_eV_per_Å2": 5.4}, {"to": "1 O", "distance_Å": 1.98, "stretching_constant_eV_per_Å2": 2.5}, {"to": "1 O"}, {"to": "1 O", "stretching_constant_eV_per_Å2": 0.5}, {"to": "1 O", "distance_Å": 2.12, "stretching_constant_eV_per_Å2": -0.4}, {"to": "1 O"}, {"to": "1 O", "distance_Å": 2.69, "stretching_constant_eV_per_Å2": -1.6}], "Zr's_neighbours_in_the_pure_crystal": [{"to": "1 O", "stretching_constant_eV_per_Å2": 6.1}, {"to": "1 O", "stretching_constant_eV_per_Å2": 5.7}, {"to": "1 O", "distance_Å": 2.15, "stretching_constant_eV_per_Å2": 3.6}, {"to": "1 O", "distance_Å": 2.15, "stretching_constant_eV_per_Å2": 3.3}, {"to": "1 O", "distance_Å": 2.17, "stretching_constant_eV_per_Å2": 3.3}, {"to": "1 O"}, {"to": "1 O", "distance_Å": 2.25, "stretching_constant_eV_per_Å2": 0.0}], "principal_stiffnesses_against_moving_that_atom_alone_eV_per_Å2": {"Ga": [9.0, 10.6, 14.1], "Zr in the pure crystal": [21.0, 22.5, 22.7]}}}, "structure": {"host": {"cell_in_Å": {"r²SCAN": {"a": 5.153, "b": 5.229, "c": 5.327, "β": 99.356}, "HSE06": {"a": 5.146, "b": 5.204, "c": 5.318, "β": 99.431}, "PBEsol": {"a": 5.128, "b": 5.215, "c": 5.293, "β": 99.557}}, "sites_in_r²SCAN": [["Zr", "4e", 0.2237, 0.0419, 0.2903], ["O", "4e", 0.0506, 0.7425, 0.5215], ["O", "4e", 0.4302, 0.1654, 0.6567]], "starting_structure": "a measured one from the Crystallography Open Database"}, "the_guest's_place_in_r²SCAN_as_fractions_of_the_cell": [0.25, 0.026, 0.314], "nearby_atoms_in_r²SCAN_in_Å_from_the_guest_with_x_along_a_and_y_in_the_plane_of_a_and_b": [["Ga", 0.0, 0.0, 0.0], ["O", 1.62, -1.03, 0.18], ["O", 0.97, 1.52, -0.83], ["O", 0.65, 0.7, 1.81], ["O", -0.76, -1.25, -1.47], ["O", -1.61, 1.13, 0.78], ["O", -1.18, -1.51, 1.11], ["O", -1.41, 1.29, -1.94], ["Zr", 2.38, -0.37, 2.08], ["Zr", -0.52, 2.22, 2.46], ["Zr", -2.3, -2.48, -0.54], ["Zr", -2.74, -0.35, 2.05]]}, "notes": {"on all the methods": ["These values are for this defect alone, spread at random, with no clusters or precipitates. The higher concentrations may be far more than the crystal can dissolve.", "A charged defect comes with free carriers or with other defects that balance its charge, and their own scattering is left out, as is any heat that carriers conduct. For a shallow dopant, the free carriers can scatter more than the dopant does.", "The charge's pull on the ions is included only within the supercell. In 16 tests in r²SCAN, carrying it on to 11 Å by Coulomb's law typically raised the added resistivity by about 10% (from −4 to +21%), so it's probably a little low here, unless other charges screen that pull. The rates at the lowest frequencies typically rose by half, and at most nearly threefold, while some others fell. In 56 more tests it moved the lowest resonance by over 10% in about a tenth, and at most by a factor of two.", "Spin–orbit coupling is left out.", "In r²SCAN, the added resistivity at 1e20 per cm³ changes by 1.2% without the finest mesh of wavevectors, by relaxation times, and by 2.7% if the second neighbours' own force constants come from the strain alone.", "One of the pure crystal's shear moduli can be found from its long waves in two ways, which elasticity requires to agree. As speeds of sound, they differ by 9% in r²SCAN, probably from errors in the supercell's most distant force constants. ", "The fit of r²SCAN's third-order constants leaves 11% of the cubic forces unexplained, against 3 to 6% in most of our crystals, so the pure crystal's scattering is less sure.", "The pure crystal's own force constants and scattering rates were calculated once beforehand, in 842 core-hours, which the runs below leave out.", "VASP prints its BRMIX warning once in a charged cell's first, rough run, since that starts from neutral atoms' density. That one is harmless."]}, "run_times": ["r²SCAN relaxation in VASP, 2 runs (72 atoms): 300 to 1,590 s each on 16 vCPUs (Intel Xeon).", "r²SCAN force constants in VASP, 3 runs (72 atoms): 1,673 to 3,248 s each on 16 vCPUs (AMD EPYC, Intel Xeon).", "the change in the force constants, and the supercell's stability, 4 runs: 2 s each on 4 vCPUs (AMD EPYC).", "r²SCAN relaxation in VASP, 2 runs (144 atoms): 378 to 2,447 s each on 32 vCPUs (Intel Xeon).", "r²SCAN force constants in VASP, 8 runs (144 atoms): 1,088 to 1,842 s each on 32 vCPUs (AMD EPYC, Intel Xeon).", "the T-matrix, and the Boltzmann equation in phono3py, 3 runs: 186 to 191 s each on 16 vCPUs (AMD EPYC, Intel Xeon).", "the scattering's phase shifts, for any resonances, 3 runs: 67 to 79 s each on 16 vCPUs (Intel Xeon).", "HSE06 relaxation in VASP (72 atoms): 906 s on 32 vCPUs (AMD EPYC).", "HSE06 force constants in VASP, 4 runs (72 atoms): 2,168 to 2,610 s each on 32 vCPUs (AMD EPYC, Intel Xeon).", "PBEsol relaxation in VASP (72 atoms): 176 s on 16 vCPUs (AMD EPYC).", "PBEsol force constants in VASP (72 atoms): 1,807 s on 16 vCPUs (AMD EPYC)."]}